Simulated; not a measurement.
{"formula": "Y3HfN4", "space_group": "Cmmm", "property": "Raman spectrum", "method": {"name": "harmonic modes at Γ, from force constants by perturbation theory in r²SCAN", "program": "The DFT code, with our own scripts for the modes and their symmetries", "known_error": "In our tests on 8 metals, half of 23 measured Raman lines were met within 2.1%, but three were 13 to 15% off."}, "notes": ["Only a few kinds of bond are examined in naming a mode's motion, so it may also stretch others.", "The lines' areas aren't calculated.", "The k-points can move a metal's low modes far: in our tests a denser mesh raised one by half in one metal, and made a large imaginary one real in another.", "The values leave out spin–orbit coupling."], "caution": "Some of these results are doubtful; see the notes after them.", "values": {"lines_allowed_by_symmetry": 6, "strongest_line_cm-1": null, "strongest_line_percent_of_area": null, "strongest_line_efficiency_1e-9_per_cm_per_sr": null, "total_efficiency_1e-9_per_cm_per_sr": null, "lines": [{"frequency_cm-1": 390, "symmetry": "Ag", "kinetic_energy_and_motion": "N 100%; stretches Hf–N and Y–N"}, {"frequency_cm-1": 407, "symmetry": "B2g", "kinetic_energy_and_motion": "N 100%; stretches Hf–N and Y–N"}, {"frequency_cm-1": 469, "symmetry": "B3g", "kinetic_energy_and_motion": "N 100%; stretches Y–N"}, {"frequency_cm-1": 483, "symmetry": "B1g", "kinetic_energy_and_motion": "N 100%; stretches Y–N"}, {"frequency_cm-1": 541, "symmetry": "Ag", "kinetic_energy_and_motion": "N 100%"}, {"frequency_cm-1": 599, "symmetry": "B1g", "kinetic_energy_and_motion": "N 100%; stretches Y–N"}], "optical_modes_by_where_symmetry_allows_them": {"Raman": "2Ag + 2B1g + B2g + B3g", "infrared": "4B1u + 5B2u + 5B3u", "neither Raman nor infrared": "Au"}}, "structure": {"cell": {"a": 6.789, "b": 9.559, "c": 3.375}, "sites": [["Y", "2a", 0, 0, 0], ["Y", "4f", 0.25, 0.25, 0.5], ["Hf", "2b", 0.5, 0, 0], ["N", "4h", 0.2673, 0, 0.5], ["N", "4i", 0, 0.2606, 0]], "relaxed_in": "r²SCAN", "starting_structure": "a calculated one from the Alexandria database"}, "ground_state": {"method": "r²SCAN", "program": "dft", "energy_above_hull_meV_per_atom": 10, "magnetic_order": "none"}, "notes_on_the_results": {"notes": ["In r²SCAN the crystal has no gap, so any laser would be in resonance.", "A separate calculation of its harmonic spectrum, by frozen waves, found no imaginary mode at its own wavevectors."]}, "run_times": {"this_property": ["r²SCAN DFPT Γ-point phonons with their ground state (8 atoms, 864 k-points): 10 min on 16 vCPUs (AMD EPYC)."]}}